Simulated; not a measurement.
{"material": "Hf₄CuSi₄ on Ge(001)", "family": "metallic compounds on silicon and germanium", "design": {"semiconductor": "Ge", "face": "(001)", "contact": "Hf4CuSi4"}, "name": "Hf₄CuSi₄ on Ge(001)", "semiconductor": "Ge", "semiconductor_face": "(001)", "contact": "Hf4CuSi4", "contact_structure": "relaxed from COD 7213544", "contact_space_group": "C2/m", "spin": "none, so any magnetic order is left out", "terminating_element": null, "segregated_element": null, "method": "Periodic cells of alternating semiconductor and contact, each with two interfaces and its own orientation of the contact, which takes the strain. The learned potential PET-MAD chose each cell's endings and arrangement. Our DFT code then relaxed all but the semiconductor's middle in r²SCAN (PAW, 480 eV). A barrier joins r²SCAN's Fermi level to the bulk's HSE06 band edges through the electrostatic potential in that middle, with spin–orbit coupling in the valence edge. It and the interface energy are means of the cell's two interfaces. The interface energy is against the bulk semiconductor and the strained contact, whose strain energy is the learned potential's, at the chemical potentials given, which are in the middle of any range that is left free, and against the pure element for any added atoms. That with no reservoir has each cell at the potentials that favour it least, of those that the two crystals allow. A relaxation has settled once its forces are under 0.12 eV/Å and the next step promises under 0.03 eV, or once they are under 0.35 eV/Å and two steps have gained under 0.03 eV.", "check_against_measurements": {"summary": "This method failed its comparison with measurements on such contacts. Against published barriers of 12 compound contacts on Si and Ge, half of them sputtered nitrides and most with one reading, it was 0.30 eV off (root mean square). The difference between two contacts was 0.36 eV off, which is worse than the 0.26 eV of predicting none, and had the right sign in only 7 of 18 pairs that differ by 0.2 eV or more. Three of the nitrides, including the worst miss, had an amorphous layer at the interface, which the calculation lacks, but it fails without them too. SiGe and interface energies are unchecked. So these values are this method's, and aren't known to be a real contact's.", "properties": {}}, "known_limit": "In the comparison with measurements, six of the seven contacts on Ge whose electron barriers were calculated under 0.35 eV measure 0.49 to 0.60 eV. So a low calculated electron barrier on Ge, or a high one for holes, is probably not a real contact's.", "notes": ["every interface is clean and at 0 K; the search lets the outer 3 to 4 Å of each crystal mix, which for a reactive metal can take up most or all of the contact, as that may be only 11 Å thick", "the search is short and can miss the lowest arrangement, and the barriers have no image lowering or band bending", "the k-mesh is shifted to leave out the zone's centre, so states at a band's very edge aren't sampled; a negative barrier means that the Fermi level lies in the band, and its size is rough", "VASP supplied the band edges' small steps from the k-mesh to the true extrema, and the spin–orbit shift"], "caution": "Some of these results are doubtful; see the notes after them.", "electron_barrier_eV": 0.55, "hole_barrier_eV": 0.1, "hse06_band_gap_eV": 0.65, "interface_energy_J_per_m2": 0.91, "interface_energy_with_no_reservoir_J_per_m2": 2.2, "values_are": "means over the cells", "cells_without_a_result": 0, "barrier_standard_error_eV": 0.14, "barrier_standard_error_is": "from the 0.14 eV by which such a contact's cells usually scatter", "chemical_potentials_against_the_elements_eV": {"Ge": 0.0, "Hf": -0.6, "Cu": -2.38, "Si": -0.6}, "cells": [{"contact_face": "(100)", "contact_strains_percent": [5.8, -5.5], "area_angstrom2": 96.6, "formula": "Cu6Ge90Hf40Si30", "electron_barrier_eV": 0.55, "hole_barrier_eV": 0.1, "interface_energy_J_per_m2": 0.91, "depth_of_the_deepest_atom_whose_bonding_differs_from_the_bulks_angstrom": 4.5, "k_mesh": [4, 4, 1], "largest_force_eV_per_angstrom": 0.065, "relaxation_settled": true, "thickest_mixed_layer_angstrom": 1.6, "contact_atoms": 76, "contact_atoms_over_3.6_angstrom_from_the_semiconductors": 48, "structure_from_the_learned_potential": {"lattice_angstrom": [[4.013, 8.027, 0.0], [-8.027, 8.027, 0.0], [3.353, -4.814, 34.241]], "species": ["Si", "Si", "Si", "Hf", "Si", "Hf", "Hf", "Si", "Si", "Hf", "Hf", "Hf", "Hf", "Hf", "Hf", "Si", "Si", "Hf", "Hf", "Si", "Hf", "Ge", "Ge", "Ge", "Ge", "Ge", "Ge", "Hf", "Hf", "Ge", "Ge", "Ge", "Ge", "Ge", "Ge", "Ge", "Ge", "Ge", "Ge", "Ge", "Ge", "Ge", "Ge", "Ge", "Ge", "Ge", "Ge", "Ge", "Ge", "Ge", "Ge", "Ge", "Ge", "Ge", "Ge", "Ge", "Ge", "Ge", "Ge", "Ge", "Ge", "Ge", "Ge", "Ge", "Ge", "Ge", "Ge", "Ge", "Ge", "Ge", "Ge", "Ge", "Ge", "Ge", "Ge", "Ge", "Ge", "Ge", "Ge", "Ge", "Ge", "Ge", "Ge", "Ge", "Ge", "Ge", "Ge", "Ge", "Ge", "Ge", "Ge", "Ge", "Ge", "Ge", "Ge", "Ge", "Ge", "Ge", "Ge", "Ge", "Ge", "Ge", "Ge", "Ge", "Ge", "Hf", "Ge", "Hf", "Ge", "Ge", "Ge", "Ge", "Ge", "Ge", "Ge", "Si", "Si", "Si", "Hf", "Hf", "Hf", "Hf", "Hf", "Hf", "Hf", "Hf", "Hf", "Hf", "Hf", "Hf", "Si", "Si", "Si", "Si", "Si", "Si", "Cu", "Cu", "Cu", "Si", "Si", "Si", "Hf", "Hf", "Hf", "Si", "Si", "Si", "Hf", "Hf", "Hf", "Hf", "Hf", "Hf", "Si", "Si", "Si", "Hf", "Hf", "Hf", "Si", "Si", "Si", "Cu", "Cu", "Cu"], "cartesian_positions_angstrom": [[-1.909, 3.342, -14.603], [-4.576, 6.021, -14.593], [-7.234, 8.688, -14.571], [-2.629, 10.037, -13.93], [-0.126, 4.771, -13.894], [0.049, 7.365, -13.862], [-5.351, 12.733, -13.869], [-2.764, 7.428, -13.875], [-5.41, 10.111, -13.873], [0.137, 2.451, -12.715], [-2.637, 5.104, -12.676], [-2.172, 12.938, -12.636], [-5.259, 7.789, -12.667], [0.607, 10.135, -12.627], [3.253, 7.545, -12.479], [-1.781, 10.627, -11.494], [-4.542, 13.197, -11.374], [-2.067, 8.007, -11.342], [0.485, 5.205, -11.335], [0.678, 7.885, -11.236], [-4.686, 10.589, -11.275], [-1.669, 3.155, -10.854], [-4.438, 5.796, -10.68], [-7.053, 8.984, -10.7], [-1.953, 5.751, -9.875], [-4.741, 8.237, -9.836], [2.246, 6.539, -9.713], [-2.933, 14.584, -9.663], [0.117, 10.04, -9.514], [-2.749, 10.315, -9.302], [-5.9, 12.021, -8.969], [-1.798, 12.437, -8.418], [-1.908, 8.031, -8.473], [-1.936, 3.818, -8.375], [2.082, 8.544, -8.315], [-4.04, 12.18, -7.172], [-4.096, 8.066, -7.253], [-7.777, 8.012, -7.255], [0.222, 3.916, -7.202], [0.081, 8.015, -7.02], [-3.954, 3.991, -6.932], [0.072, 1.947, -5.726], [0.018, 5.925, -5.711], [-0.018, 9.989, -5.592], [-4.006, 6.101, -5.685], [-4.037, 10.092, -5.761], [-4.044, 14.135, -5.68], [-6.02, 6.02, -4.257], [-6.02, 10.033, -4.257], [2.007, 6.02, -4.257], [-2.007, 2.007, -4.257], [-2.007, 6.02, -4.257], [-2.007, 10.033, -4.257], [-6.02, 8.027, -2.838], [-6.02, 12.04, -2.838], [2.007, 8.027, -2.838], [-2.007, 4.013, -2.838], [-2.007, 8.027, -2.838], [-2.007, 12.04, -2.838], [-4.013, 4.013, -1.419], [-4.013, 8.027, -1.419], [-4.013, 12.04, -1.419], [-8.027, 8.027, -1.419], [0.0, 4.013, -1.419], [0.0, 8.027, -1.419], [-4.013, 6.02, 0.0], [-4.013, 10.033, 0.0], [-4.013, 14.047, 0.0], [0.0, 2.007, 0.0], [0.0, 6.02, 0.0], [0.0, 10.033, 0.0], [-2.007, 2.007, 1.419], [-2.007, 6.02, 1.419], [-2.007, 10.033, 1.419], [-6.02, 6.02, 1.419], [-6.02, 10.033, 1.419], [2.007, 6.02, 1.419], [-2.007, 4.013, 2.838], [-2.007, 8.027, 2.838], [-2.007, 12.04, 2.838], [-6.02, 8.027, 2.838], [-6.02, 12.04, 2.838], [2.007, 8.027, 2.838], [-8.027, 8.027, 4.257], [0.0, 4.013, 4.257], [0.0, 8.027, 4.257], [-4.013, 4.013, 4.257], [-4.013, 8.027, 4.257], [-4.013, 12.04, 4.257], [0.086, 2.024, 5.691], [-0.052, 5.98, 5.676], [0.029, 10.032, 5.683], [-4.079, 5.992, 5.743], [-3.973, 10.093, 5.739], [-4.001, 14.044, 5.661], [1.985, 5.46, 6.915], [2.058, 9.545, 7.021], [-5.974, 10.568, 7.21], [-2.05, 5.859, 7.187], [-2.086, 14.105, 7.224], [-1.932, 10.45, 7.208], [-2.355, 8.196, 8.174], [-6.425, 8.316, 8.3], [-1.812, 3.519, 8.467], [1.006, 6.993, 8.817], [0.163, 9.586, 9.092], [-2.427, 12.404, 9.127], [-5.294, 12.663, 9.412], [3.428, 7.305, 9.452], [0.457, 2.95, 9.628], [-4.44, 8.123, 9.761], [-2.435, 5.69, 9.885], [-1.725, 8.068, 10.554], [0.359, 5.275, 10.638], [-4.747, 10.422, 10.651], [2.012, 8.724, 11.064], [-0.691, 11.273, 11.113], [-3.405, 14.019, 11.134], [-7.17, 8.696, 11.18], [-1.934, 3.316, 11.204], [-4.695, 5.86, 11.264], [-3.144, 11.721, 12.424], [2.221, 6.384, 12.397], [1.354, 3.433, 12.466], [-0.365, 9.055, 12.498], [-1.373, 6.133, 12.519], [-3.94, 8.747, 12.518], [2.73, 9.2, 13.696], [-2.649, 14.554, 13.704], [0.025, 11.858, 13.719], [-3.836, 6.448, 13.729], [-1.15, 3.792, 13.722], [-6.485, 9.144, 13.728], [0.671, 5.198, 14.4], [-4.676, 10.549, 14.413], [-2.018, 7.876, 14.441], [-4.916, 12.756, 14.657], [0.436, 7.398, 14.702], [-2.235, 10.081, 14.7], [2.847, 6.918, 15.077], [0.185, 9.594, 15.125], [-2.509, 12.27, 15.088], [0.786, 2.923, 15.751], [-1.899, 5.594, 15.766], [-4.57, 8.273, 15.766], [-7.398, 8.333, 15.771], [-2.038, 2.981, 15.782], [-4.727, 5.652, 15.788], [2.148, 8.688, 16.999], [-0.539, 11.369, 17.021], [-3.219, 14.043, 16.993], [-4.027, 11.088, 17.071], [1.313, 5.737, 17.061], [-1.375, 8.424, 17.085], [1.486, 3.418, 18.288], [-1.201, 6.106, 18.294], [-3.874, 8.785, 18.304], [-6.702, 8.834, 18.309], [-1.339, 3.486, 18.313], [-4.023, 6.161, 18.314], [-4.741, 12.852, 18.972], [0.6, 7.513, 18.969], [-2.07, 10.192, 19.019], [3.026, 7.026, 19.356], [0.332, 9.703, 19.369], [-2.301, 12.379, 19.396]]}, "structure_relaxed_in_r2scan": {"lattice_angstrom": [[4.013, 8.027, 0.0], [-8.027, 8.027, 0.0], [3.418, -4.876, 34.232]], "species": ["Si", "Si", "Si", "Hf", "Si", "Hf", "Hf", "Si", "Si", "Hf", "Hf", "Hf", "Hf", "Hf", "Hf", "Si", "Si", "Hf", "Hf", "Si", "Hf", "Ge", "Ge", "Ge", "Ge", "Ge", "Ge", "Hf", "Hf", "Ge", "Ge", "Ge", "Ge", "Ge", "Ge", "Ge", "Ge", "Ge", "Ge", "Ge", "Ge", "Ge", "Ge", "Ge", "Ge", "Ge", "Ge", "Ge", "Ge", "Ge", "Ge", "Ge", "Ge", "Ge", "Ge", "Ge", "Ge", "Ge", "Ge", "Ge", "Ge", "Ge", "Ge", "Ge", "Ge", "Ge", "Ge", "Ge", "Ge", "Ge", "Ge", "Ge", "Ge", "Ge", "Ge", "Ge", "Ge", "Ge", "Ge", "Ge", "Ge", "Ge", "Ge", "Ge", "Ge", "Ge", "Ge", "Ge", "Ge", "Ge", "Ge", "Ge", "Ge", "Ge", "Ge", "Ge", "Ge", "Ge", "Ge", "Ge", "Ge", "Ge", "Ge", "Ge", "Ge", "Hf", "Ge", "Hf", "Ge", "Ge", "Ge", "Ge", "Ge", "Ge", "Ge", "Si", "Si", "Si", "Hf", "Hf", "Hf", "Hf", "Hf", "Hf", "Hf", "Hf", "Hf", "Hf", "Hf", "Hf", "Si", "Si", "Si", "Si", "Si", "Si", "Cu", "Cu", "Cu", "Si", "Si", "Si", "Hf", "Hf", "Hf", "Si", "Si", "Si", "Hf", "Hf", "Hf", "Hf", "Hf", "Hf", "Si", "Si", "Si", "Hf", "Hf", "Hf", "Si", "Si", "Si", "Cu", "Cu", "Cu"], "cartesian_positions_angstrom": [[-1.933, 3.393, -14.593], [-4.591, 6.082, -14.593], [-7.237, 8.738, -14.565], [-2.616, 10.081, -13.922], [-0.145, 4.813, -13.883], [0.044, 7.403, -13.87], [-5.353, 12.776, -13.84], [-2.767, 7.472, -13.869], [-5.41, 10.15, -13.856], [0.125, 2.501, -12.721], [-2.661, 5.153, -12.667], [-2.15, 12.969, -12.639], [-5.258, 7.825, -12.643], [0.604, 10.188, -12.608], [3.271, 7.592, -12.467], [-1.769, 10.675, -11.478], [-4.499, 13.251, -11.362], [-2.048, 8.054, -11.363], [0.509, 5.249, -11.352], [0.691, 7.917, -11.268], [-4.679, 10.647, -11.277], [-1.649, 3.157, -10.841], [-4.461, 5.837, -10.671], [-7.007, 9.077, -10.648], [-2.003, 5.763, -9.877], [-4.705, 8.269, -9.829], [2.231, 6.582, -9.722], [-2.911, 14.651, -9.63], [0.141, 10.039, -9.484], [-2.736, 10.338, -9.302], [-5.89, 12.016, -8.964], [-1.893, 12.448, -8.328], [-1.861, 8.045, -8.492], [-1.905, 3.812, -8.383], [2.162, 8.573, -8.278], [-4.078, 12.147, -7.092], [-4.018, 8.041, -7.264], [-7.735, 8.005, -7.186], [0.232, 3.892, -7.19], [0.129, 7.983, -7.014], [-3.969, 3.962, -6.954], [0.065, 1.936, -5.692], [0.013, 5.895, -5.702], [-0.015, 9.966, -5.603], [-4.005, 6.072, -5.699], [-4.056, 10.051, -5.744], [-4.046, 14.126, -5.65], [-6.02, 6.02, -4.257], [-6.02, 10.033, -4.257], [2.007, 6.02, -4.257], [-2.007, 2.007, -4.257], [-2.007, 6.02, -4.257], [-2.007, 10.033, -4.257], [-6.02, 8.027, -2.838], [-6.02, 12.04, -2.838], [2.007, 8.027, -2.838], [-2.007, 4.013, -2.838], [-2.007, 8.027, -2.838], [-2.007, 12.04, -2.838], [-4.013, 4.013, -1.419], [-4.013, 8.027, -1.419], [-4.013, 12.04, -1.419], [-8.027, 8.027, -1.419], [0.0, 4.013, -1.419], [0.0, 8.027, -1.419], [-4.013, 6.02, 0.0], [-4.013, 10.033, 0.0], [-4.013, 14.047, 0.0], [0.0, 2.007, 0.0], [0.0, 6.02, 0.0], [0.0, 10.033, 0.0], [-2.007, 2.007, 1.419], [-2.007, 6.02, 1.419], [-2.007, 10.033, 1.419], [-6.02, 6.02, 1.419], [-6.02, 10.033, 1.419], [2.007, 6.02, 1.419], [-2.007, 4.013, 2.838], [-2.007, 8.027, 2.838], [-2.007, 12.04, 2.838], [-6.02, 8.027, 2.838], [-6.02, 12.04, 2.838], [2.007, 8.027, 2.838], [-8.027, 8.027, 4.257], [0.0, 4.013, 4.257], [0.0, 8.027, 4.257], [-4.013, 4.013, 4.257], [-4.013, 8.027, 4.257], [-4.013, 12.04, 4.257], [0.105, 2.039, 5.675], [-0.092, 5.981, 5.64], [-0.001, 10.034, 5.677], [-4.114, 5.989, 5.746], [-4.012, 10.092, 5.744], [-4.027, 14.046, 5.666], [1.933, 5.468, 6.859], [2.051, 9.637, 6.986], [-6.002, 10.581, 7.235], [-2.083, 5.902, 7.179], [-2.116, 14.146, 7.237], [-1.951, 10.455, 7.227], [-2.411, 8.207, 8.161], [-6.463, 8.343, 8.345], [-1.708, 3.543, 8.497], [1.006, 6.987, 8.667], [0.192, 9.591, 9.025], [-2.432, 12.422, 9.135], [-5.27, 12.639, 9.39], [3.355, 7.302, 9.515], [0.498, 2.958, 9.666], [-4.453, 8.078, 9.767], [-2.526, 5.638, 9.851], [-1.597, 7.994, 10.473], [0.439, 5.344, 10.636], [-4.649, 10.411, 10.607], [2.069, 8.726, 11.089], [-0.646, 11.237, 11.111], [-3.398, 14.005, 11.147], [-7.127, 8.672, 11.194], [-1.907, 3.321, 11.21], [-4.715, 5.834, 11.31], [-3.116, 11.713, 12.414], [2.273, 6.392, 12.424], [1.358, 3.425, 12.45], [-0.302, 9.008, 12.456], [-1.362, 6.108, 12.505], [-3.89, 8.722, 12.503], [2.768, 9.184, 13.726], [-2.625, 14.545, 13.711], [0.051, 11.836, 13.728], [-3.812, 6.43, 13.73], [-1.12, 3.775, 13.721], [-6.438, 9.136, 13.72], [0.71, 5.167, 14.395], [-4.638, 10.528, 14.399], [-1.973, 7.848, 14.43], [-4.878, 12.738, 14.679], [0.467, 7.371, 14.714], [-2.204, 10.059, 14.72], [2.888, 6.911, 15.101], [0.224, 9.578, 15.115], [-2.462, 12.262, 15.096], [0.84, 2.905, 15.749], [-1.855, 5.571, 15.762], [-4.517, 8.254, 15.761], [-7.35, 8.321, 15.787], [-1.995, 2.966, 15.802], [-4.678, 5.639, 15.814], [2.17, 8.679, 17.004], [-0.511, 11.352, 17.019], [-3.184, 14.034, 16.995], [-3.98, 11.066, 17.062], [1.37, 5.713, 17.065], [-1.312, 8.398, 17.078], [1.534, 3.401, 18.273], [-1.155, 6.087, 18.277], [-3.816, 8.764, 18.291], [-6.654, 8.822, 18.308], [-1.288, 3.474, 18.313], [-3.981, 6.145, 18.324], [-4.677, 12.829, 18.972], [0.642, 7.489, 18.967], [-2.015, 10.162, 19.012], [3.072, 7.012, 19.332], [0.383, 9.685, 19.378], [-2.241, 12.36, 19.366]]}}], "notes_on_the_results": {"notes": ["in its cell the two crystals have mixed, so the interface isn't abrupt: the barrier there is that of the mixed layer found, and not of the contact's own crystal and face, and the interface energy includes the heat of that reaction, as far as this thin cell and short search let it go", "the search could add or remove atoms at the chemical potentials given, as if from a reservoir, and the interface energy includes what that gained; had the two crystals been their only source, with pure elements left over, the same cells would give 2.20 J/m², or less if those elements reacted in turn"]}, "run_times": ["structure search with the learned potential PET-MAD (166 atoms): 943 s on 16 vCPUs (AMD EPYC).", "r²SCAN relaxation in our DFT code (166 atoms): 736 s on 16 vCPUs (Intel Xeon).", "r²SCAN single point in our DFT code (166 atoms): 505 s on 60 vCPUs (AMD EPYC)."]}